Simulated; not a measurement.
{"formula": "Tl4SnS3", "space_group": "P4/ncc", "property": "spin–orbit splittings at the band edges", "method": {"name": "r²SCAN with spin–orbit coupling", "program": "dft", "known_error": "In our tests on 11 semiconductors with no atom heavier than tellurium, r²SCAN's split-off energies were typically 5% under the measured ones (in Carrier and Wei, arXiv:cond-mat/0403409), while its gaps are usually too narrow, and its spin splittings have had only one test against measurement (Sakano et al., arXiv:1205.3005)."}, "notes": ["The bands, and so the gap, were made self-consistent with spin–orbit coupling, with no atom moved.", "The crystal has an inversion, which with time reversal keeps every level twofold, so no band's spins are split.", "Coordinates of k are in the reciprocal axes of the conventional cell.", "The remaining notes are on the crystal's structure and ground state.", "Without spin–orbit coupling, a narrow gap in r²SCAN+rVV10 of a compound of Sb, Te, Hg or Tl can be too wide as well as too narrow.", "With spin–orbit coupling a gap in r²SCAN+rVV10 is usually too narrow, so it needn't be nearer the real one than the gap without."], "caution": "The crystal's structure or ground state is in some doubt; see the notes after the results.", "structure": {"origin_choice": 2, "cell": {"a": 7.972, "c": 13.669}, "sites": [["Tl", "16g", 0.0948, 0.6019, 0.1019], ["Sn", "4c", 0.25, 0.25, 0.24], ["S", "4c", 0.25, 0.25, 0.4234], ["S", "8f", 0.0826, 0.9174, 0.25]], "relaxed_in": "r²SCAN+rVV10", "starting_structure": "a calculated one from the Materials Project"}, "values": {"r²SCAN_gap_without_the_coupling_eV": 0.62, "r²SCAN_gap_with_the_coupling_eV": 0.48, "valence_top_at": "Γ", "conduction_bottom_at": "near k = (0, 0, 0.35)", "valence_spin_splitting_meV": 0, "valence_spin_splitting_coefficient_α_eV_Å": 0, "conduction_spin_splitting_meV": 0, "conduction_spin_splitting_coefficient_α_eV_Å": 0}, "ground_state": {"method": "r²SCAN+rVV10", "program": "dft", "energy_above_hull_meV_per_atom": 28, "magnetic_order": "none"}, "notes_on_the_results": {"notes": ["Without the coupling, neither edge is a threefold level that lies clear of the other bands, so no split-off energy is given.", "The remaining notes are on the crystal's structure and ground state.", "The ground state's band edges weren't searched for again with spin–orbit coupling, so its gap with that may be too wide."]}, "run_times": {"this_property": ["r²SCAN single point (32 atoms, 18 k-points): 17 s on 4 vCPUs (AMD EPYC).", "r²SCAN single point (32 atoms, 75 k-points): 15 s on 16 vCPUs (AMD EPYC).", "r²SCAN single point with band energies, 2 runs (32 atoms, 36 k-points): 17 s (bands at 12 k-points) and 22 s (bands at 25 k-points) on 16 vCPUs (AMD EPYC).", "r²SCAN+SOC single point with band energies (32 atoms, 16 k-points, with a search for the band edges over many further k-points): 42 s on 16 vCPUs (AMD EPYC).", "Together these used 27 vCPU-minutes."]}}